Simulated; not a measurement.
{"formula": "Zn4CrSe5", "space_group": "Cm", "property": "Bader charges", "method": {"name": "r²SCAN, with Bader's analysis of the density", "program": "our DFT code", "known_error": "In our tests on over 100 crystals, our DFT code's and VASP's mean charges of an element differed by 0.01 e in the median, and by about 0.3 e at most, in perchlorates, where our DFT code's match a calculation with all the electrons."}, "notes": ["Sites are numbered by element in the order of the structure's list, and are given only where an element's atoms differ by 0.05 e or more.", "A Bader charge is not an oxidation state: in a salt it's usually smaller, and in an alloy it also counts how the atoms share the space.", "Our own script averages the atoms' charges, and gives any maximum of the density on a bond between two like atoms of a non-metal or metalloid to those atoms.", "Electrons between the atoms, as in an electride, count as an atom's unless the density has a maximum there.", "The remaining notes are on the crystal's structure and ground state.", "Without a U, r²SCAN can turn an insulating sulfide or selenide with moments into a metal, as r²SCAN did GaV₄S₈ in our tests, though most such metals had no gap in HSE06 either.", "r²SCAN can give a metal moments that are too large, or that the real one lacks, and can choose the wrong order.", "r²SCAN puts the magnetic metals Cr, Fe and Co too low in energy beside many of their compounds, so this crystal's energy above the hull may be too high."], "caution": "The crystal's structure or ground state is in some doubt; see the notes after the results.", "values": {"mean_charges_e": {"Zn": 0.83, "Cr": 1.08, "Se": -0.88}, "charges_of_unlike_sites_e": {"Se1": -0.91, "Se2": -0.95, "Se3": -0.83, "Se4": -0.82, "Se5": -0.89}, "mean_basin_volumes_Å3": {"Zn": 14.7, "Cr": 15.5, "Se": 31.3}}, "structure": {"cell": {"a": 13.38, "b": 3.983, "c": 9.829, "beta": 118.34}, "sites": [["Zn", "2a", 0, 0, 0], ["Zn", "2a", 0.2023, 0, 0.795], ["Zn", "2a", 0.4067, 0, 0.6039], ["Zn", "2a", 0.6112, 0, 0.4024], ["Cr", "2a", 0.8033, 0, 0.1929], ["Se", "2a", 0.0104, 0, 0.2553], ["Se", "2a", 0.1969, 0, 0.0423], ["Se", "2a", 0.4018, 0, 0.8508], ["Se", "2a", 0.604, 0, 0.6482], ["Se", "2a", 0.8094, 0, 0.4543]], "relaxed_in": "r²SCAN", "starting_structure": "a guess, made by putting other elements into another crystal's structure, and relaxing or resizing it with learned potentials"}, "ground_state": {"method": "r²SCAN", "program": "our DFT code", "energy_above_hull_meV_per_atom": 74, "magnetic_order": "ferromagnetic", "kind_of_order_is_decided_in_this_method": false}, "notes_on_the_results": {"notes": ["The remaining notes are on the crystal's structure and ground state.", "The magnetic order is undecided, since the lowest states are too close to rank with confidence."]}, "run_times": {"this_property": ["Our DFT code, r²SCAN single point with Bader charges (10 atoms, 640 k-points, spin-polarised): 1.8 min on 16 vCPUs (AMD EPYC)."]}}